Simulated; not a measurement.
{"formula": "La3Cu2In", "space_group": "P4/mmm", "property": "electric field gradients and quadrupole couplings", "method": {"name": "r²SCAN", "program": "dft", "known_error": "In our tests on 74 crystals, none a known magnet or with a U, 83 quadrupole couplings lay typically 10% from the measured ones, but small ones can be far off, and in four salts with nearly degenerate d orbitals Fe's Mössbauer splittings were mostly 1.6 to 3 times too large."}, "notes": ["The gradients are for atoms at rest. Vzz is the tensor's principal value of largest size. A coupling is the size of eQVzz/h, for the isotope's tabulated quadrupole moment Q (Stone, IAEA, INDC(NDS)-0833, 2021). A site's number counts its element's sites in the structure's order.", "Spin–orbit coupling is left out, which can move the gradients at and beside In. In our tests it moved some heavy elements' by next to nothing, and Bi's in Bi₂Se₃ by over half.", "The gradients are those of the magnetic state, whose order, uneven filling of the orbitals or slight distortion can give a site a gradient or an asymmetry that the structure's symmetry forbids. Where it makes a site's atoms differ, the largest is given. An NQR line leaves out the hyperfine field of that order, which would split it."], "caution": "Some of these results are doubtful; see the notes after them.", "values": {"sites": {"La1": {"Vzz_1e21_V_per_m2": 1.0, "asymmetry": 0.0, "isotope": "139La", "quadrupole_coupling_size_MHz": 4.96, "highest_NQR_line_MHz": 1.06}, "La2": {"Vzz_1e21_V_per_m2": -1.77, "asymmetry": 0.0, "isotope": "139La", "quadrupole_coupling_size_MHz": 8.83, "highest_NQR_line_MHz": 1.89}, "Cu": {"Vzz_1e21_V_per_m2": 0.44, "asymmetry": 0.0, "Vzz_axis": "along c", "isotope": "63Cu", "quadrupole_coupling_size_MHz": 2.33, "highest_NQR_line_MHz": 1.17}, "In": {"Vzz_1e21_V_per_m2": -10.2, "asymmetry": 0.0, "isotope": "115In", "quadrupole_coupling_size_MHz": 191, "highest_NQR_line_MHz": 31.9}}}, "structure": {"cell": {"a": 3.681, "c": 11.684}, "sites": [["La", "1a", 0, 0, 0], ["La", "2g", 0, 0, 0.3086], ["Cu", "2h", 0.5, 0.5, 0.151], ["In", "1d", 0.5, 0.5, 0.5]], "relaxed_in": "r²SCAN", "starting_structure": "a calculated one from the Alexandria database"}, "ground_state": {"method": "r²SCAN", "program": "dft", "energy_above_hull_meV_per_atom": 68, "magnetic_order": "ferromagnetic", "kind_of_order_is_decided_in_this_method": false}, "notes_on_the_results": {"notes": ["At Cu, a coarser mesh of k-points changes the gradient by 15%.", "By Löwdin's projections, Cu's d orbitals hold 9.70 electrons, and dxy + dx²−y² − (dxz + dyz)/2 − dz² is −0.01, with z along the axis of Vzz. These counts move charge from anions to cations, so they compare only between sites with like neighbours, and to about 0.03 electron. A positive imbalance makes Vzz more positive, but uneven p orbitals, which aren't counted, often outweigh it.", "At La1, La2 and In, a coarser mesh of k-points may change the gradient by up to a quarter, or by 0.04 × 10²¹ V/m² where it is small.", "The remaining notes are on the crystal's structure and ground state.", "The magnetic order is undecided, since a rougher run with opposed spins, which are slight within the atomic spheres, ended near or below parallel spins and wasn't followed up. DFT often gives a metal weak moments that the real one lacks, so this one's may not be real."]}, "run_times": {"this_property": ["r²SCAN single point with electric field gradients, 2 runs (6 atoms, spin-polarised): 34 s (1,152 k-points) and 66 s (2,420 k-points) on 16 vCPUs (AMD EPYC).", "r²SCAN single point (6 atoms, 588 k-points, spin-polarised): 84 s on 4 vCPUs (AMD EPYC).", "Together these used 32 vCPU-minutes."]}}